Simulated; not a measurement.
{"formula": "Sr2FeH6", "space_group": "Fm-3m", "property": "electronic permittivity and Born charges", "method": {"name": "HSE06 perturbation theory, with the ions held, on the structure from r²SCAN", "program": "dft", "known_error": "In our tests of HSE06 on 19 crystals without moments, the electronic permittivity was typically 2% from the measured one, and at worst 35% too low."}, "notes": ["The indices and the reflectance, at normal incidence, hold well below the gap and above the vibrations, and the polarisability is by Clausius and Mossotti's relation.", "Tensors have x along a and y in the plane of a and b, and a Born tensor is that of the atom at its site's listed position, with a row for each direction of the field.", "The structure's stability wasn't tested in HSE06.", "The remaining notes are on the crystal's structure and ground state.", "The gap in r²SCAN is typically 20 to 30% too narrow, by our tests."], "structure": {"cell": {"a": 7.403}, "sites": [["Sr", "8c", 0.25, 0.25, 0.25], ["Fe", "4a", 0, 0, 0], ["H", "24e", 0.218, 0, 0]], "relaxed_in": "r²SCAN", "starting_structure": "a calculated one from the Materials Project"}, "values": {"electronic_permittivity": 3.79, "refractive_index": 1.95, "principal_refractive_indices": [1.948, 1.948, 1.948], "birefringence": 0.0, "reflectance_below_the_gap": 0.103, "electronic_polarisability_Å3_per_formula_unit": 11.7, "electronic_permittivity_tensor": [[3.79, 0, 0], [0, 3.79, 0], [0, 0, 3.79]], "born_charges_e": [{"site": "Sr", "mean": 2.24}, {"site": "Fe", "mean": -1.47}, {"site": "H", "mean": -0.5, "tensor": [[-0.89, 0, 0], [0, -0.31, 0], [0, 0, -0.31]]}]}, "ground_state": {"method": "r²SCAN", "program": "dft", "energy_above_hull_meV_per_atom": 0, "magnetic_order": "none"}, "run_times": {"this_property": ["HSE06 single point (9 atoms, 4×4×4 k-mesh): 7 s on 16 vCPUs (AMD EPYC).", "HSE06 DFPT permittivity and Born charges with their ground state (9 atoms, 4×4×4 k-mesh, further k-points of its own for the field's response): 19 s on 16 vCPUs (AMD EPYC).", "Together these used 6.9 vCPU-minutes."]}}